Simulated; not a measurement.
{"formula": "CaY2RhO6", "space_group": "P2_1/c", "property": "electric field gradients and quadrupole couplings", "method": {"name": "r²SCAN", "program": "dft", "known_error": "In our tests on 74 crystals, none a known magnet or with a U, 83 quadrupole couplings lay typically 10% from the measured ones, but small ones can be far off, and in four salts with nearly degenerate d orbitals Fe's Mössbauer splittings were mostly 1.6 to 3 times too large."}, "notes": ["The gradients are for atoms at rest. Vzz is the tensor's principal value of largest size. A coupling is the size of eQVzz/h, for the isotope's tabulated quadrupole moment Q (Stone, IAEA, INDC(NDS)-0833, 2021). A site's number counts its element's sites in the structure's order.", "The gradients are those of the magnetic state, whose order, uneven filling of the orbitals or slight distortion can give a site a gradient or an asymmetry that the structure's symmetry forbids. Where it makes a site's atoms differ, the largest is given. An NQR line leaves out the hyperfine field of that order, which would split it.", "The remaining notes are on the crystal's structure and ground state.", "r²SCAN can choose the wrong magnetic order, or give one to a crystal that really has none."], "caution": "Some of these results are doubtful; see the notes after them.", "values": {"sites": {"Y": {"Vzz_1e21_V_per_m2": -10.6, "asymmetry": 0.79}, "Ca": {"Vzz_1e21_V_per_m2": 2.09, "asymmetry": 0.38, "isotope": "43Ca", "quadrupole_coupling_size_MHz": 2.06, "highest_NQR_line_MHz": 0.435}, "Rh": {"Vzz_1e21_V_per_m2": -17.1, "asymmetry": 0.4}, "O1": {"Vzz_1e21_V_per_m2": -6.53, "asymmetry": 0.89, "Vzz_axis": "at 88° to its shortest bond (to Rh)", "isotope": "17O", "quadrupole_coupling_size_MHz": 4.04, "highest_NQR_line_MHz": 1.09}, "O2": {"Vzz_1e21_V_per_m2": 8.16, "asymmetry": 0.55, "Vzz_axis": "towards a neighbouring Rh", "isotope": "17O", "quadrupole_coupling_size_MHz": 5.05, "highest_NQR_line_MHz": 1.44}, "O3": {"Vzz_1e21_V_per_m2": 8.01, "asymmetry": 0.53, "Vzz_axis": "towards a neighbouring Rh", "isotope": "17O", "quadrupole_coupling_size_MHz": 4.96, "highest_NQR_line_MHz": 1.42}}}, "structure": {"cell": {"a": 5.428, "b": 5.831, "c": 9.625, "beta": 124.66}, "sites": [["Y", "4e", 0.2217, 0.0675, 0.7454], ["Ca", "2a", 0, 0, 0], ["Rh", "2d", 0.5, 0, 0.5], ["O", "4e", 0.1445, 0.1768, 0.4404], ["O", "4e", 0.243, 0.7086, 0.4158], ["O", "4e", 0.4122, 0.0709, 0.2719]], "relaxed_in": "r²SCAN", "starting_structure": "a guess, made by putting other elements into a known structure and scaling its cell"}, "ground_state": {"method": "r²SCAN", "program": "dft", "energy_above_hull_meV_per_atom": 82, "magnetic_order": "ferromagnetic", "kind_of_order_is_decided_in_this_method": false}, "notes_on_the_results": {"notes": ["By Löwdin's projections, O1's p orbital along the axis of Vzz holds 1.75 electrons, and the two across it 1.61 each on average; O2's p orbital along the axis of Vzz holds 1.53 electrons, and the two across it 1.73 each on average; O3's p orbital along the axis of Vzz holds 1.54 electrons, and the two across it 1.72 each on average. These counts move charge from anions to cations, so they compare only between sites with like neighbours, and to about 0.03 electron. In our tests such counts followed large changes of a gradient, but not always those of about 10%.", "Where the asymmetry is near 1, Vzz's sign and axis say little.", "The remaining notes are on the crystal's structure and ground state.", "The crystal's relaxation moved far from the starting structure.", "The magnetic order is undecided, since the lowest states are too close to rank with confidence.", "The gap depends on the order: in r²SCAN and on the same k-points, another state, with opposed spins and no net moment, has a gap of 0.28 eV.", "Without a U, the gap in r²SCAN of a compound with moments on an open d shell can be several times too narrow.", "The ground state leaves out spin–orbit coupling, which is strong on Rh, and can change or remove the moments, and with them the order and any gap."]}, "run_times": {"this_property": ["r²SCAN single point with electric field gradients, 2 runs (20 atoms, spin-polarised): 66 s (360 k-points) and 1.8 min (756 k-points) on 16 vCPUs (AMD EPYC).", "r²SCAN single point (20 atoms, 400 k-points, spin-polarised): 81 s on 16 vCPUs (AMD EPYC).", "Together these used 67 vCPU-minutes."]}}